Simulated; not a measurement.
{"formula": "TaPt2", "space_group": "Cmcm", "property": "lattice thermal conductivity", "of": {"temperature_K": 300}, "method": {"name": "the phonons' Boltzmann equation with three-phonon, four-phonon and isotope scattering but none by electrons, and wave-like tunnelling between branches, on forces from r²SCAN", "program": "The DFT code, phono3py 4.13 and FourPhonon 1.3, with our own scripts for the force constants", "known_error": "In our test on six metals, against the lattice's part in published calculations that have the electrons' scattering, three came within 15% and three were about 2 to 4 times too high, and four carbides and nitrides that we checked for their high values were 4 to 9 times too high."}, "notes": ["The conductivity is a mean over directions, for the perfect lattice as it is at 0 K, whether or not that survives to this temperature.", "The force constants were fitted to the forces in 156 randomly displaced supercells, without the long-range forces of Born charges, which need a gap.", "In r²SCAN the crystal has no gap, or one of under 0.1 eV. Heat that electrons carry, which is most of a good metal's, is left out, and so is their scattering of phonons. In our test, InAs, InSb and black phosphorus, whose calculated gaps are under 0.1 eV, came within 13% of their measured conductivities. Cu, TiC and θ-TaN came within 15% of the lattice's part in published calculations that have that scattering, but W was 4 times as high. Al was about 2 to 3.5 times as high as published even without it.", "The strongest bonds set the cubic forces' share, which says little of a loosely held atom.", "The carriers' medians are weighted by the heat that each mode carries, and that of the free path needn't be the product of the other two. These medians follow whichever modes still carry the heat, so more scattering can raise them.", "Branches are counted from the lowest at each wavevector.", "The phonons' mesh has 2,366 wavevectors, and a listed mode's share of the heat is that of all its equivalent wavevectors together. The modes nearest Γ also stand for the longer waves that the mesh misses, so their shares, and those of the lowest frequencies, depend on the mesh.", "Tunnelling between branches is in the conductivity, and is left out of the shares of the heat and of the medians. Tunnelling isn't calculated again for any figure in grains, with one isotope or without four-phonon scattering.", "The grains' walls are taken to scatter every phonon.", "The heat capacity and the diffusivity too are the vibrations' alone.", "The supercells' electrons are smeared by 0.2 eV, which weakens any anomaly that comes from the Fermi surface.", "Wavevectors q are in the reciprocal axes of the conventional cell.", "The values leave out spin–orbit coupling."], "values": {"conductivity_W_per_m_K": 2.8, "conductivity_by_axis_W_per_m_K": {"a": 2.8, "b": 2.7, "c": 2.8}, "isotopically_pure_conductivity_W_per_m_K": 2.8, "conductivity_in_100_nm_grains_W_per_m_K": 2.2, "lattice_thermal_diffusivity_mm2_per_s": 1.1, "isochoric_heat_capacity_MJ_per_m3_K": 2.5, "heat_carriers": {"median_free_path_nm": 10, "median_speed_km_per_s": 2.0, "median_lifetime_ps": 4.3, "percent_of_heat_capacity_that_carries_half_the_heat": 2.0}, "frequency_below_which_heat_is_carried_cm-1": {"50%": 51, "90%": 115}, "percent_of_heat_by_frequency_cm-1": {"0 to 20": 12, "20 to 40": 30, "40 to 60": 18, "60 to 80": 17, "80 to 100": 9, "100 to 120": 6, "120 to 140": 4, "over 140": 5}, "percent_of_heat_by_branch": {"1": 27, "2": 17, "3": 20, "4": 8, "5": 10, "6": 3, "7 to 18": 15}, "modes_that_carry_the_most_heat": [{"branch": 3, "at": "q = (1/7, 0, 0)", "equivalent_wavevectors": 2, "frequency_cm-1": 27, "speed_km_per_s": 4.7, "lifetime_ps": 39, "percent_of_heat": 2.3}, {"branch": 3, "at": "q = (0, 1/13, 1/13)", "equivalent_wavevectors": 4, "frequency_cm-1": 31, "speed_km_per_s": 3.9, "lifetime_ps": 32, "percent_of_heat": 2.1}, {"branch": 3, "at": "q = (1/7, 1/13, 1/13)", "equivalent_wavevectors": 8, "frequency_cm-1": 40, "speed_km_per_s": 4.0, "lifetime_ps": 13, "percent_of_heat": 1.6}, {"branch": 3, "at": "q = (1/7, 1/13, 0)", "equivalent_wavevectors": 4, "frequency_cm-1": 36, "speed_km_per_s": 4.4, "lifetime_ps": 18, "percent_of_heat": 1.6}, {"branch": 3, "at": "q = (0, 1/13, 0)", "equivalent_wavevectors": 2, "frequency_cm-1": 26, "speed_km_per_s": 4.7, "lifetime_ps": 25, "percent_of_heat": 1.4}, {"branch": 1, "at": "q = (1/7, 0, 1/13)", "equivalent_wavevectors": 4, "frequency_cm-1": 14, "speed_km_per_s": 2.0, "lifetime_ps": 63, "percent_of_heat": 1.1}, {"branch": 1, "at": "q = (1/7, 1/13, 1/13)", "equivalent_wavevectors": 8, "frequency_cm-1": 21, "speed_km_per_s": 2.2, "lifetime_ps": 30, "percent_of_heat": 1.1}, {"branch": 3, "at": "q = (1/7, 0, 1/13)", "equivalent_wavevectors": 4, "frequency_cm-1": 34, "speed_km_per_s": 4.0, "lifetime_ps": 15, "percent_of_heat": 1.0}], "heat_capacity_weighted_anharmonic_linewidth_percent_of_frequency": 2.7, "cubic_forces_at_classical_thermal_displacements_percent_of_harmonic": 17, "four_phonon_percent_of_heat_carrying_phonons_scattering": 10, "tunnelling_percent_of_conductivity": 6}, "structure": {"cell": {"a": 8.436, "b": 4.808, "c": 4.768}, "sites": [["Ta", "4c", 0, 0.2324, 0.25], ["Pt", "8g", 0.162, 0.7212, 0.25]], "relaxed_in": "r²SCAN", "starting_structure": "a measured one from the Crystallography Open Database"}, "ground_state": {"method": "r²SCAN", "program": "dft", "energy_above_hull_meV_per_atom": 0, "magnetic_order": "none"}, "notes_on_the_results": {"notes": ["The conductivity would be 11% higher without four-phonon scattering, and unchanged in the relaxation-time approximation.", "Our own correction for the longest sound waves, which phono3py's mesh samples poorly, gives 8% of the conductivity.", "A separate calculation of its harmonic spectrum, by frozen waves, found no imaginary mode at its own wavevectors."]}, "run_times": {"this_property": ["Drawing of randomly displaced supercells: 1 s on 4 vCPUs (AMD EPYC).", "r²SCAN single point, 156 runs: from 7 s (18 atoms, 60 k-points) to 1.9 min (30 atoms, 98 k-points) on 16 vCPUs, summing to 68 min.", "r²SCAN single point, 4 runs (18 atoms): from 24 s (50 k-points) to 29 s (54 k-points) on 4 vCPUs (AMD EPYC), summing to 1.8 min.", "phono3py and FourPhonon, phonon Boltzmann transport with three-phonon scattering and randomly sampled four-phonon processes, after a fit of force constants to given forces (6 atoms, 2,366 three-phonon q-points): 4.9 min on 16 vCPUs (AMD EPYC).", "Together these used 19 vCPU-hours."]}}